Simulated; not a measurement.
{"molecule": "TiCl", "what": "How titanium monochloride ionises, takes up an electron and breaks into ions, in the gas", "formula": "ClTi", "about": "Each species is calculated as one molecule in vacuum, in its lowest form found. Molecules are chosen to fill series, and some have never been made.", "series": ["The ions of MCl, in the gas", "The ions of TiX, in the gas", "The ions of TiCpₙCl, in the gas", "The ions of TiHₙCl, in the gas", "The ions of TiFₙCl, in the gas", "The ions of TiClₙ, in the gas", "The ions of TiClBrₙ, in the gas", "The ions of TiCl(NH2)ₙ, in the gas", "The ions of TiCl(NMe2)ₙ, in the gas", "The ions of TiCl(OH)ₙ, in the gas", "The ions of TiCl(OMe)ₙ, in the gas", "Ions by the loss of Cl from MCl, in the gas", "Ions by the loss of X from TiX, in the gas", "Ions by the loss of Cl from TiCpₙCl, in the gas", "Ions by the loss of Cl from TiHₙCl, in the gas", "Ions by the loss of Cl from TiFₙCl, in the gas", "Ions by the loss of Cl from TiClₙ, in the gas", "Ions by the loss of Cl from TiClBrₙ, in the gas", "Ions by the loss of Cl from TiCl(NH2)ₙ, in the gas", "Ions by the loss of Cl from TiCl(NMe2)ₙ, in the gas", "Ions by the loss of Cl from TiCl(OH)ₙ, in the gas", "Ions by the loss of Cl from TiCl(OMe)ₙ, in the gas"], "method": {"program": "PySCF 2.15.1, with density fitting. Our own code converges most of its orbitals, by direct minimisation, moves the atoms, and does some of its sums in a faster order.", "structures": "Relaxed in ωB97X-D3(BJ) and def2-TZVP (def2-SVP on C and H past 12 atoms), with core potentials beyond Kr, and with diffuse s and p functions for an anion. Differences of its forces gave the harmonic vibrations. Hirshfeld's charges and spins rest on spherical, spin-restricted Hartree–Fock atoms in their ground configurations, with fractional fillings.", "search": "A neutral's shapes, conformers and spins were searched with the learned potential OrbMol-v2, and then with DFT. Each ion was relaxed in its likely spins, first in def2-SVP, from the neutral's structure, from forms that the potential proposed and, with up to 8 atoms, from stretched and bent ones. It's the lowest form that any start reached, even if its bonds changed. Other isomers weren't searched for, and may lie lower.", "energies": "Differences of single points on those structures, with all electrons and scalar relativity (X2C), in x2c-TZVPPall with diffuse s, p and d functions (on H, x2c-TZVPall with a diffuse s). Each electronic state is the lowest found in ωB97X-D3(BJ), and the other methods start from it. Open shells are unrestricted, and so is a singlet where that was found to lower it. The main method is ωB97M-V, whose VV10 term is added after convergence, and B2GP-PLYP is a double hybrid. Each species has the spin that is lowest in ωB97M-V, unless all three other functionals put another lower. PBE0, and r²SCAN more so, tend to spread a hole or an extra electron too widely, which makes such ions too stable. An anion counts only if it holds its electron, in ωB97M-V and at its own structure, since the energy of one that doesn't depends on the basis.", "CCSD(T)": "On BHandHLYP's determinant of the same state, in x2c-QZVPPall with diffuse s to f functions (on H, x2c-TZVPPall with diffuse s and p). The empty orbitals are cut to the natural ones with fillings over about 10⁻⁴, and MP2 adds the rest. The valence is correlated, with the outer core of groups 1 to 12 and the filled d shell of groups 13 and 14. It isn't extrapolated to a complete basis.", "shared_terms": "Every method's value includes the same spin–orbit shift, from two-component X2C with Boettger's screening, in a split-valence basis, with 30% exact and 70% non-collinear Slater exchange, whose spin part is scaled where a transition metal's spin would otherwise change. In tests that scaling itself lowered a state by up to 0.14 eV (2% of an ionisation energy), and which states had it isn't recorded. The shift can also miss much of a degenerate level's lowering, which matters most in small radicals of heavy metals. Adiabatic values and thresholds are for 0 K, with the same unscaled zero-point energies. Vertical ones have none. An affinity is positive where the anion lies below the neutral.", "neutrals_whose_search_was_refined_in_PBE0-D3(BJ)_in_dft": ["TiCl"]}, "checks_against_measurements": ["On 24 measured vertical ionisation energies of transition metals' compounds (d⁰ and d¹⁰ halides and oxides, metallocenes and two carbonyls), ωB97M-V is off by a mean of 0.22 eV (2.3%), which passes the limit of 5% that was set beforehand, as do its trends. Its mean signed error is -0.7%, and its largest is 0.64 eV. Its differences between related molecules are 32% off, and 27 of the 30 that are clearly not zero have the right sign. The other methods' mean errors are PBE0-D3(BJ) 3.5% on 24, r²SCAN-D4 4.2% on 24, B2GP-PLYP-D3(BJ) 4.2% on 24, CCSD(T) 1.6% on 16.", "On 23 measured adiabatic ionisation energies of transition metals' compounds (small oxides, carbonyls, Cp compounds and three monofluorides), ωB97M-V is off by a mean of 0.22 eV (2.9%), which passes the limit of 5% that was set beforehand, as do its trends. It had no case like this one, so this counts as unchecked.", "On 36 measured adiabatic electron affinities of transition metals' compounds (mostly oxides and carbonyls, with only two halides), ωB97M-V is off by a mean of 0.20 eV (9.8%), which passes the limit of 12% that was set beforehand, as do its trends. It had no case like this one, so this counts as unchecked.", "On 14 measured vertical detachment energies (two thirds of them of metal halides' closed-shell anions), ωB97M-V is off by a mean of 0.13 eV (2.7%), but that is too few to judge. It gave no value for 1 more. Its mean signed error is -2.0%, and its largest is 0.22 eV. Its differences between related molecules are 17% off, and 5 of the 5 that are clearly not zero have the right sign. The other methods' mean errors are PBE0-D3(BJ) 11.1% on 14, r²SCAN-D4 15.0% on 14, B2GP-PLYP-D3(BJ) 5.4% on 14, CCSD(T) 1.2% on 14.", "On 16 measured thresholds of dissociative ionisation (of halomethanes, three hydrides and three carbonyls), ωB97M-V is off by a mean of 0.25 eV (2.1%), which passes the limit of 3% that was set beforehand, as do its trends. It had no case like this one, so this counts as unchecked.", "Vertical affinities and the other thresholds have no check of their own."], "check_of_the_search": "120 of these molecules, of up to 25 atoms, were drawn at random and calculated again from other starts, with twice the search. Of 63 main-group ones, 59 kept their ionisation energies and adiabatic affinity within 0.05 eV (about 0.5% of an ionisation energy), and in 1 a value changed by over 0.2 eV or only one search found the ion. Of 57 with a transition metal, 54 kept their ionisation energies and adiabatic affinity within 0.05 eV (about 0.5% of an ionisation energy), and in none a value changed by over 0.2 eV or only one search found the ion.", "check_in_a_second_code": "Psi4 1.11 repeated ωB97M-V's single points for 56 small molecules drawn at random, from its own first guess and with no search for the electronic state. Of 99 adiabatic ionisation energies and affinities, 88 agree within 0.02 eV (about 0.2% of an ionisation energy, or 1% of an affinity), and 9 differ by over 0.1 eV. In 8 of those Psi4's total energies are the higher, as they would be if it stopped in a higher state. The median difference is 0.3 meV. ", "doubts": ["Some of these results are doubtful; see the notes after them."], "ionisation": {"vertical_ionisation_energy": {"eV": {"ωB97M-V": 6.96, "PBE0-D3(BJ)": 7.12, "r²SCAN-D4": 7.24, "B2GP-PLYP-D3(BJ)": 7.0, "CCSD(T)": 7.05}, "agreement": "They agree on its sign, and span 0.28 eV (4% of ωB97M-V's).", "of_which_eV": {"spin–orbit": 0.0}}, "adiabatic_ionisation_energy": {"eV": {"ωB97M-V": 6.91, "PBE0-D3(BJ)": 7.06, "r²SCAN-D4": 7.18, "B2GP-PLYP-D3(BJ)": 6.96, "CCSD(T)": 7.0}, "agreement": "They agree on its sign, and span 0.27 eV (4% of ωB97M-V's).", "of_which_eV": {"zero-point": 0.01, "spin–orbit": 0.0}}, "the_ion's_relaxation_from_the_neutral's_structure_in_ωB97M-V_eV": -0.05, "the_orbital_that_is_emptied_in_ωB97M-V": {"percent_on": {"Ti 4s": 74, "Ti 3d": 20, "beyond the free atoms' filled and partly filled shells": 6}, "rms_radius_Å": 1.9, "without_that_electron_it_is_a": "triplet"}}, "attachment": {"vertical_electron_affinity": {"eV": {"ωB97M-V": 1.1, "PBE0-D3(BJ)": 0.94, "r²SCAN-D4": 0.86, "B2GP-PLYP-D3(BJ)": 1.06, "CCSD(T)": 1.24}, "agreement": "They agree on its sign, and span 0.38 eV (35% of ωB97M-V's).", "of_which_eV": {"spin–orbit": 0.0}}, "adiabatic_electron_affinity": {"eV": {"ωB97M-V": 1.16, "PBE0-D3(BJ)": 0.98, "r²SCAN-D4": 0.88, "B2GP-PLYP-D3(BJ)": 1.13, "CCSD(T)": 1.29}, "agreement": "They agree on its sign, and span 0.41 eV (35% of ωB97M-V's).", "of_which_eV": {"zero-point": 0.01, "spin–orbit": 0.0}}, "anion's_vertical_detachment_energy": {"eV": {"ωB97M-V": 1.21, "PBE0-D3(BJ)": 1.05, "r²SCAN-D4": 0.96, "B2GP-PLYP-D3(BJ)": 1.18, "CCSD(T)": 1.35}, "agreement": "They agree on its sign, and span 0.39 eV (32% of ωB97M-V's).", "of_which_eV": {"spin–orbit": 0.0}}, "the_ion's_relaxation_from_the_neutral's_structure_in_ωB97M-V_eV": -0.05, "the_extra_electron's_orbital_in_the_relaxed_anion_in_ωB97M-V": {"percent_on": {"Ti 4s": 80, "Ti 3d": 4, "beyond the free atoms' filled and partly filled shells": 13}, "rms_radius_Å": 2.5, "without_that_electron_it_is_a": "quartet"}}, "breaking": {"a_threshold_is": "The least energy that an electron has to bring, for two parts at rest in their lowest forms. An ion can appear later than that, since no barrier or rate of breaking is calculated, and attachment happens only at the molecule's resonances, which aren't calculated either. A negative threshold means that the step gives out energy. To break a bond into neutrals or an ion pair, an electron usually has to excite the molecule first, which can take several eV more than the energy given. Only the breaks that are listed were calculated, and another, such as one within a ligand or the loss of H2 or HX, may need less.", "breaks": [{"parts": [{"species": "Ti", "name": "titanium atom", "spins": {"Ti": "triplet", "Ti⁺": "quartet", "Ti⁻": "quartet"}, "in_ωB97M-V_eV": {"adiabatic ionisation energy": 6.6, "adiabatic electron affinity": 0.06}}, {"species": "Cl", "name": "chlorine atom", "spins": {"Cl": "doublet", "Cl⁺": "triplet", "Cl⁻": "singlet"}, "in_ωB97M-V_eV": {"adiabatic ionisation energy": 12.99, "adiabatic electron affinity": 3.59}}], "thresholds": [{"bond dissociation energy at 0 K": "TiCl → Ti + Cl", "eV": {"ωB97M-V": 4.33, "PBE0-D3(BJ)": 4.7, "r²SCAN-D4": 5.15, "B2GP-PLYP-D3(BJ)": 4.28, "CCSD(T)": 4.23}, "agreement": "They agree on its sign, and span 0.92 eV (21% of ωB97M-V's).", "of_which_eV": {"zero-point": -0.03, "spin–orbit": -0.04}}, {"dissociative ionisation": "e⁻ + TiCl → Ti⁺ + Cl + 2 e⁻", "eV": {"ωB97M-V": 10.93, "PBE0-D3(BJ)": 11.12, "r²SCAN-D4": 11.27, "B2GP-PLYP-D3(BJ)": 11.09, "CCSD(T)": 11.31}, "agreement": "They agree on its sign, and span 0.38 eV (3% of ωB97M-V's).", "of_which_eV": {"zero-point": -0.03, "spin–orbit": -0.04}, "dissociation_energy_of_TiCl⁺_into_these_in_ωB97M-V_eV": 4.02}, {"dissociative ionisation": "e⁻ + TiCl → Ti + Cl⁺ + 2 e⁻", "eV": {"ωB97M-V": 17.32, "PBE0-D3(BJ)": 17.68, "r²SCAN-D4": 18.18, "B2GP-PLYP-D3(BJ)": 17.16, "CCSD(T)": 17.13}, "agreement": "They agree on its sign, and span 1.05 eV (6% of ωB97M-V's).", "of_which_eV": {"zero-point": -0.03, "spin–orbit": -0.02}, "dissociation_energy_of_TiCl⁺_into_these_in_ωB97M-V_eV": 10.4}, {"dissociative attachment": "e⁻ + TiCl → Ti⁻ + Cl", "eV": {"ωB97M-V": 4.27, "PBE0-D3(BJ)": 4.32, "r²SCAN-D4": 4.32, "B2GP-PLYP-D3(BJ)": 4.39, "CCSD(T)": 4.33}, "agreement": "They agree on its sign, and span 0.12 eV (3% of ωB97M-V's).", "of_which_eV": {"zero-point": -0.03, "spin–orbit": -0.04}, "dissociation_energy_of_TiCl⁻_into_these_in_ωB97M-V_eV": 5.44}, {"dissociative attachment": "e⁻ + TiCl → Ti + Cl⁻", "eV": {"ωB97M-V": 0.75, "PBE0-D3(BJ)": 1.18, "r²SCAN-D4": 1.58, "B2GP-PLYP-D3(BJ)": 0.77, "CCSD(T)": 0.7}, "agreement": "They agree on its sign, and span 0.88 eV (117% of ωB97M-V's).", "of_which_eV": {"zero-point": -0.03, "spin–orbit": 0.0}, "dissociation_energy_of_TiCl⁻_into_these_in_ωB97M-V_eV": 1.91}, {"ion pair": "e⁻ + TiCl → Ti⁺ + Cl⁻ + e⁻", "eV": {"ωB97M-V": 7.35, "PBE0-D3(BJ)": 7.6, "r²SCAN-D4": 7.7, "B2GP-PLYP-D3(BJ)": 7.58, "CCSD(T)": 7.79}, "agreement": "They agree on its sign, and span 0.44 eV (6% of ωB97M-V's).", "of_which_eV": {"zero-point": -0.03, "spin–orbit": 0.0}}]}], "notes": ["In ωB97M-V the lowest dissociative ionisation here is e⁻ + TiCl → Ti⁺ + Cl + 2 e⁻, at 10.93 eV. It's the lowest in the other methods too.", "In ωB97M-V the lowest dissociative attachment here is e⁻ + TiCl → Ti + Cl⁻, at 0.75 eV. It's the lowest in the other methods too."]}, "structures": [{"species": "TiCl", "spin": "quartet", "⟨S²⟩_in_ωB97M-V": 3.75, "spins_relaxed": ["doublet", "quartet"], "electronic_energies_of_other_low_spins_over_this_one_eV": {"doublet": {"ωB97M-V": 0.3, "PBE0-D3(BJ)": 0.56, "r²SCAN-D4": 0.57, "B2GP-PLYP-D3(BJ)": 0.39, "note": "This is a mixture of spins (⟨S²⟩ is 1.38 in ωB97M-V), so the pure doublet's gap may differ much."}}, "in_ωB97X-D3(BJ)": {"parts": [{"part": "Ti", "count": 1, "Hirshfeld_charge_e": 0.31, "Hirshfeld_spin": 2.94}, {"part": "Cl", "count": 1, "distances_Å": {"Ti–Cl": 2.263}, "Hirshfeld_charge_e": -0.31, "Hirshfeld_spin": 0.06}], "zero_point_energy_eV": 0.025, "harmonic_wavenumbers_cm⁻¹": "407", "atoms_Å": "Ti 0.000 0.000 0.000; Cl -1.495 -1.690 -0.176"}}, {"species": "TiCl⁺", "spin": "triplet", "⟨S²⟩_in_ωB97M-V": 2.0, "spins_relaxed": ["singlet", "triplet"], "electronic_energies_of_other_low_spins_over_this_one_eV": {"singlet": {"ωB97M-V": 0.43, "PBE0-D3(BJ)": 0.45, "r²SCAN-D4": 0.43, "B2GP-PLYP-D3(BJ)": 0.46, "note": "This is a mixture of spins (⟨S²⟩ is 0.96 in ωB97M-V), so the pure singlet's gap may differ much. It's probably about twice as large."}}, "starts_relaxed": {"by DFT": 8}, "in_ωB97X-D3(BJ)": {"parts": [{"part": "Ti", "count": 1, "Hirshfeld_charge_e": 1.11, "Hirshfeld_spin": 1.96}, {"part": "Cl", "count": 1, "distances_Å": {"Ti–Cl": 2.174}, "Hirshfeld_charge_e": -0.11, "Hirshfeld_spin": 0.04}], "zero_point_energy_eV": 0.031, "harmonic_wavenumbers_cm⁻¹": "495", "atoms_Å": "Ti 0.000 0.000 0.000; Cl -1.485 -1.583 -0.118"}}, {"species": "TiCl⁻", "spin": "triplet", "⟨S²⟩_in_ωB97M-V": 2.02, "spins_relaxed": ["singlet", "triplet", "quintet"], "electronic_energies_of_other_low_spins_over_this_one_eV": {"singlet": {"ωB97M-V": 0.43, "PBE0-D3(BJ)": 0.47, "r²SCAN-D4": 0.51, "B2GP-PLYP-D3(BJ)": 0.52, "note": "This is a mixture of spins (⟨S²⟩ is 1.01 in ωB97M-V), so the pure singlet's gap may differ much. It's probably about twice as large."}}, "starts_relaxed": {"by DFT": 9}, "in_ωB97X-D3(BJ)": {"parts": [{"part": "Ti", "count": 1, "Hirshfeld_charge_e": -0.56, "Hirshfeld_spin": 1.96}, {"part": "Cl", "count": 1, "distances_Å": {"Ti–Cl": 2.372}, "Hirshfeld_charge_e": -0.43, "Hirshfeld_spin": 0.04}], "zero_point_energy_eV": 0.019, "harmonic_wavenumbers_cm⁻¹": "310", "atoms_Å": "Ti 0.000 0.000 0.000; Cl -1.599 -1.745 -0.156"}}], "notes_on_the_results": {"doubts": ["ωB97M-V is 0.44 eV from CCSD(T) for e⁻ + TiCl → Ti⁺ + Cl⁻ + e⁻ (and over 0.35 eV for 1 more threshold), so the main value is unsure.", "The methods disagree on the spin of Ti: the quintet is lower in r²SCAN-D4, by up to 0.37 eV. The relaxed Ti is taken as the triplet in every method."]}, "run_times": ["ωB97X-D3(BJ) relaxations of a neutral species, with its vibrations, and its single points in four functionals and with spin–orbit coupling, and its ions at that structure, its Hartree–Fock orbitals and its dipole in small fields, in PySCF, 3 runs (1 to 2 atoms): 20 to 236 s each on 4 vCPUs (AMD EPYC).", "CCSD(T) in a quadruple-zeta basis, in PySCF, 9 runs (1 to 2 atoms): 6 to 219 s each on 4 vCPUs (AMD EPYC, Intel Xeon).", "ωB97X-D3(BJ) relaxations of a cation, with its vibrations, and its single points in four functionals and with spin–orbit coupling, in PySCF, 3 runs (1 to 2 atoms): 14 to 152 s each on 4 vCPUs (AMD EPYC).", "ωB97X-D3(BJ) relaxations of an anion, with its vibrations, and its single points in four functionals and with spin–orbit coupling, in PySCF, 3 runs (1 to 2 atoms): 13 to 285 s each on 4 vCPUs (AMD EPYC)."]}